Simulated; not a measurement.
{"formula": "ScPt2Si2", "space_group": "C2/m", "property": "electric field gradients and quadrupole couplings", "method": {"name": "r²SCAN", "program": "dft", "known_error": "These runs use's own PAW data, which differ from the ground state's."}, "notes": ["The gradients are for atoms at rest. Vzz is the tensor's principal value of largest size. A coupling is the size of eQVzz/h, for the isotope's tabulated quadrupole moment Q (Stone, IAEA, INDC(NDS)-0833, 2021).", "Spin–orbit coupling is left out, which can move the gradients at and beside Pt. In our tests it moved some heavy elements' by next to nothing, and Bi's in Bi₂Se₃ by over half.", "We haven't compared a gradient at Pt with measurement, so the known error doesn't cover it."], "caution": "Some of these results are doubtful; see the notes after them.", "structure": {"cell": {"a": 5.42, "b": 6.67, "c": 5.162, "beta": 117.89}, "sites": [["Sc", "2a", 0, 0, 0], ["Pt", "4h", 0, 0.2186, 0.5], ["Si", "4i", 0.4021, 0, 0.7435]], "relaxed_in": "r²SCAN", "starting_structure": "a calculated one from the Alexandria database"}, "values": {"sites": {"Sc": {"Vzz_1e21_V_per_m2": -3.68, "asymmetry": 0.68, "isotope": "45Sc", "quadrupole_coupling_size_MHz": 19.6, "highest_NQR_line_MHz": 3.99}, "Pt": {"Vzz_1e21_V_per_m2": -6.33, "asymmetry": 0.66, "Vzz_axis": "at 56° to its shortest bond (to Si)"}, "Si": {"Vzz_1e21_V_per_m2": -1.65, "asymmetry": 0.85}}}, "ground_state": {"method": "r²SCAN", "program": "dft", "energy_above_hull_meV_per_atom": 58, "magnetic_order": "none"}, "notes_on_the_results": {"notes": ["By Löwdin's projections in the DFT code, Pt's d orbitals hold 8.98 electrons, and dxy + dx²−y² − (dxz + dyz)/2 − dz² is +0.07, with z along the axis of Vzz. These counts move charge from anions to cations, so they compare only between sites with like neighbours, and to about 0.03 electron. A positive imbalance makes Vzz more positive, but uneven p orbitals, which aren't counted, often outweigh it.", "The gradient at Pt is what is left of large parts that cancel.", "At Sc and Si, a coarser mesh of k-points may change the gradient by up to a quarter, or by 0.04 × 10²¹ V/m² where it is small.", "Where the asymmetry is near 1, Vzz's sign and axis say little.", "The remaining notes are on the crystal's structure and ground state.", "Another structure of this formula, one built by analogy with a form of YPt₂Si₂, in space group P4/nmm, lies 28 meV per atom below the crystal."]}, "run_times": {"this_property": ["r²SCAN single point with electric field gradients (5 atoms, 4,860 k-points): 78 s on 4 vCPUs (Intel Xeon).", "r²SCAN single point with electric field gradients on a coarser k-mesh as a check (5 atoms, 2,304 k-points): 78 s on 4 vCPUs (Intel Xeon).", "r²SCAN single point (5 atoms, 1,080 k-points): 27 s on 4 vCPUs (Intel Xeon).", "Together these used 12 vCPU-minutes."]}}